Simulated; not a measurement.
{"material": "amorphous Sn₀.₆Zr₀.₄O₂ on 4H-SiC", "family": "amorphous insulators on GaN and silicon carbide", "design": {"channel": "4H-SiC", "host": "Sn", "guest": "Zr", "share": 0.4, "nitrogen": 0}, "what": "one periodic stack of amorphous Sn₀.₆Zr₀.₄O₂ and 4H-SiC(0001), with two interfaces", "formula": "Sn20Zr13C120H24O78Si120", "method": "Quenched from the melt with the learned potential PET-MAD, and partly relaxed in r²SCAN with the channel's inner planes held. The barriers use this stack's line-up, HSE06 edges for the channel, and dielectric-dependent PBE0 edges for the vibrating glass. The channel is two mirrored halves, whose backs are capped with hydrogen and face each other across a gap.", "check_against_measurements": {"summary": "Barriers for holes were compared with 18 photoemission values from three groups, mostly of simple oxides on GaN. A change of insulator within one group's values was 0.63 eV off, against 1.03 eV for predicting no change, but among the metal oxides alone it was hardly better than predicting no change. Barriers for electrons failed the same check (1.6 eV off, no better than no change), and oxynitrides, the interface's own dipole and the other properties are unchecked.", "properties": {"barrier for holes": {"bar": "missed, with an error in a change of 0.63 eV, where 0.5 was allowed and predicting no change gives 1.03", "least_change_taken_as_resolved": "0.65 eV"}}, "failed": {"barrier for electrons": "an error in a change of 1.63 eV, against a bar of 0.50 and 1.60 for predicting no change"}}, "known_limit": "Against 12 measured cases on GaN and SiC, ten of this method's conduction edges were within about 0.8 eV, as often high as low. MgO's was about 3 eV too low, and that of an oxide of Al and Ti 1.5 eV too high. So a change in the barrier for electrons between insulators was no better than predicting none.", "caveats": ["By our own rule, a cell is partly crystallised if its cations' strongest Bragg peak is over half a perfect crystal's. Glassy ones have 0.15 to 0.4 of it, and some lie between.", "The hybrid's gaps of these glasses can miss those of real films by about 2 eV either way. Silica's is 9.9 eV against a measured 8.9 (Afanas'ev and Stesmans, 2000), and MgO's barriers on GaN are 2.3 eV for holes and 0.1 for electrons, against a measured 1.2 and 2.8 (Supardan and colleagues, 2019)."], "quench_ps": 13.8, "partly_crystallised": false, "strongest_bragg_peak_of_the_cations": 0.474, "barriers_ev": {"electrons": -1.042, "holes": 2.181}, "r2scan_gap_at_one_k_point_ev": 1.516, "largest_force_left_ev_angstrom": 0.347, "structure_from_learned_potential": {"lattice_angstrom": [[9.228, 5.328, 0.0], [-9.228, 5.328, 0.0], [0.0, 0.0, 46.147]], "sites_fractional": [["Si", 0.0002, 0.5022, 0.5938], ["Si", 0.1703, 0.8371, 0.5946], ["Si", 0.9996, 0.9997, 0.5958], ["Si", 0.1679, 0.3379, 0.5941], ["Si", 0.3355, 0.6694, 0.5929], ["Si", 0.3346, 0.1707, 0.594], ["Si", 0.5027, 0.5048, 0.5942], ["Si", 0.6704, 0.8359, 0.5941], ["Si", 0.5044, 0.0037, 0.5934], ["Si", 0.6683, 0.3385, 0.5937], ["Si", 0.8335, 0.6702, 0.5933], ["Si", 0.8359, 0.1694, 0.5945], ["C", 0.1689, 0.6699, 0.5805], ["C", 0.3359, 0.0032, 0.5803], ["C", 0.1657, 0.168, 0.5814], ["C", 0.3359, 0.5034, 0.58], ["C", 0.5028, 0.8356, 0.5804], ["C", 0.5004, 0.3371, 0.5803], ["C", 0.6679, 0.6696, 0.5795], ["C", 0.8355, 0.0021, 0.5808], ["C", 0.6697, 0.1708, 0.5805], ["C", 0.8351, 0.504, 0.58], ["C", 0.0027, 0.8357, 0.5809], ["C", 0.0006, 0.3356, 0.58], ["Si", 0.167, 0.6673, 0.5395], ["Si", 0.3336, 0.0005, 0.5395], ["Si", 0.166, 0.1666, 0.54], ["Si", 0.3339, 0.5004, 0.5393], ["Si", 0.5005, 0.8335, 0.5394], ["Si", 0.4999, 0.3341, 0.5395], ["Si", 0.6667, 0.6671, 0.5392], ["Si", 0.834, 0.0003, 0.5398], ["Si", 0.6673, 0.1675, 0.5396], ["Si", 0.8336, 0.5006, 0.5394], ["Si", 0.0006, 0.8339, 0.5398], ["Si", 0.9998, 0.3334, 0.5395], ["C", 0.1667, 0.5, 0.5258], ["C", 0.3333, 0.8333, 0.5258], ["C", 0.1667, 1.0, 0.5258], ["C", 0.3333, 0.3333, 0.5258], ["C", 0.5, 0.6667, 0.5258], ["C", 0.5, 0.1667, 0.5258], ["C", 0.6667, 0.5, 0.5258], ["C", 0.8333, 0.8333, 0.5258], ["C", 0.6667, 1.0, 0.5258], ["C", 0.8333, 0.3333, 0.5258], ["C", 0.0, 0.6667, 0.5258], ["C", 0.0, 0.1667, 0.5258], ["Si", 0.1667, 0.5, 0.4847], ["Si", 0.3333, 0.8333, 0.4847], ["Si", 0.1667, 1.0, 0.4847], ["Si", 0.3333, 0.3333, 0.4847], ["Si", 0.5, 0.6667, 0.4847], ["Si", 0.5, 0.1667, 0.4847], ["Si", 0.6667, 0.5, 0.4847], ["Si", 0.8333, 0.8333, 0.4847], ["Si", 0.6667, 1.0, 0.4847], ["Si", 0.8333, 0.3333, 0.4847], ["Si", 0.0, 0.6667, 0.4847], ["Si", 0.0, 0.1667, 0.4847], ["C", 0.1667, 0.6667, 0.4711], ["C", 0.3333, 0.0, 0.4711], ["C", 0.1667, 0.1667, 0.4711], ["C", 0.3333, 0.5, 0.4711], ["C", 0.5, 0.8333, 0.4711], ["C", 0.5, 0.3333, 0.4711], ["C", 0.6667, 0.6667, 0.4711], ["C", 0.8333, 0.0, 0.4711], ["C", 0.6667, 0.1667, 0.4711], ["C", 0.8333, 0.5, 0.4711], ["C", 0.0, 0.8333, 0.4711], ["C", 0.0, 0.3333, 0.4711], ["Si", 0.1667, 0.6667, 0.4302], ["Si", 0.3333, 0.0, 0.4302], ["Si", 0.1667, 0.1667, 0.4302], ["Si", 0.3333, 0.5, 0.4302], ["Si", 0.5, 0.8333, 0.4302], ["Si", 0.5, 0.3333, 0.4302], ["Si", 0.6667, 0.6667, 0.4302], ["Si", 0.8333, 0.0, 0.4302], ["Si", 0.6667, 0.1667, 0.4302], ["Si", 0.8333, 0.5, 0.4302], ["Si", 0.0, 0.8333, 0.4302], ["Si", 0.0, 0.3333, 0.4302], ["C", 1.0, 0.5, 0.4166], ["C", 0.1667, 0.8333, 0.4166], ["C", 0.0, 0.0, 0.4166], ["C", 0.1667, 0.3333, 0.4166], ["C", 0.3333, 0.6667, 0.4166], ["C", 0.3333, 0.1667, 0.4166], ["C", 0.5, 0.5, 0.4166], ["C", 0.6667, 0.8333, 0.4166], ["C", 0.5, 1.0, 0.4166], ["C", 0.6667, 0.3333, 0.4166], ["C", 0.8333, 0.6667, 0.4166], ["C", 0.8333, 0.1667, 0.4166], ["Si", 1.0, 0.5, 0.3756], ["Si", 0.1667, 0.8333, 0.3756], ["Si", 0.0, 0.0, 0.3756], ["Si", 0.1667, 0.3333, 0.3756], ["Si", 0.3333, 0.6667, 0.3756], ["Si", 0.3333, 0.1667, 0.3756], ["Si", 0.5, 0.5, 0.3756], ["Si", 0.6667, 0.8333, 0.3756], ["Si", 0.5, 1.0, 0.3756], ["Si", 0.6667, 0.3333, 0.3756], ["Si", 0.8333, 0.6667, 0.3756], ["Si", 0.8333, 0.1667, 0.3756], ["C", 0.1667, 0.6667, 0.3619], ["C", 0.3333, 0.0, 0.3619], ["C", 0.1667, 0.1667, 0.3619], ["C", 0.3333, 0.5, 0.3619], ["C", 0.5, 0.8333, 0.3619], ["C", 0.5, 0.3333, 0.3619], ["C", 0.6667, 0.6667, 0.3619], ["C", 0.8333, 0.0, 0.3619], ["C", 0.6667, 0.1667, 0.3619], ["C", 0.8333, 0.5, 0.3619], ["C", 0.0, 0.8333, 0.3619], ["C", 0.0, 0.3333, 0.3619], ["H", 0.1667, 0.6667, 0.3387], ["H", 0.3333, 0.0, 0.3387], ["H", 0.1667, 0.1667, 0.3387], ["H", 0.3333, 0.5, 0.3387], ["H", 0.5, 0.8333, 0.3387], ["H", 0.5, 0.3333, 0.3387], ["H", 0.6667, 0.6667, 0.3387], ["H", 0.8333, 0.0, 0.3387], ["H", 0.6667, 0.1667, 0.3387], ["H", 0.8333, 0.5, 0.3387], ["H", 0.0, 0.8333, 0.3387], ["H", 0.0, 0.3333, 0.3387], ["Si", 0.9989, 0.5024, 0.0017], ["Si", 0.1606, 0.8295, 0.9985], ["Si", 0.0007, 0.0023, 0.9983], ["Si", 0.1659, 0.3374, 0.9992], ["Si", 0.3315, 0.6702, 0.0017], ["Si", 0.3366, 0.1682, 0.9983], ["Si", 0.4946, 0.5035, 0.9983], ["Si", 0.6672, 0.8371, 0.0003], ["Si", 0.4982, 0.0004, 0.0012], ["Si", 0.6664, 0.3363, 0.9997], ["Si", 0.8304, 0.668, 0.9995], ["Si", 0.8334, 0.1711, 0.9988], ["C", 0.164, 0.6684, 0.0146], ["C", 0.3295, 0.9985, 0.0128], ["C", 0.1686, 0.1696, 0.0119], ["C", 0.3304, 0.5014, 0.0141], ["C", 0.5007, 0.8363, 0.0145], ["C", 0.4992, 0.3369, 0.0128], ["C", 0.6641, 0.668, 0.0129], ["C", 0.8354, 0.0049, 0.0129], ["C", 0.6663, 0.1685, 0.0136], ["C", 0.8317, 0.5019, 0.014], ["C", 0.9979, 0.8353, 0.0131], ["C", 0.9988, 0.3345, 0.0136], ["Si", 0.1661, 0.6672, 0.0548], ["Si", 0.3321, 0.9995, 0.054], ["Si", 0.1673, 0.1672, 0.0536], ["Si", 0.3328, 0.4997, 0.0545], ["Si", 0.5004, 0.834, 0.0549], ["Si", 0.4997, 0.3341, 0.0538], ["Si", 0.6661, 0.6666, 0.054], ["Si", 0.834, 0.001, 0.054], ["Si", 0.6669, 0.1671, 0.0544], ["Si", 0.8328, 0.5004, 0.0546], ["Si", 0.9997, 0.8339, 0.054], ["Si", 0.9998, 0.3332, 0.0544], ["C", 0.1667, 0.5, 0.0681], ["C", 0.3333, 0.8333, 0.0681], ["C", 0.1667, 1.0, 0.0681], ["C", 0.3333, 0.3333, 0.0681], ["C", 0.5, 0.6667, 0.0681], ["C", 0.5, 0.1667, 0.0681], ["C", 0.6667, 0.5, 0.0681], ["C", 0.8333, 0.8333, 0.0681], ["C", 0.6667, 1.0, 0.0681], ["C", 0.8333, 0.3333, 0.0681], ["C", 0.0, 0.6667, 0.0681], ["C", 0.0, 0.1667, 0.0681], ["Si", 0.1667, 0.5, 0.1091], ["Si", 0.3333, 0.8333, 0.1091], ["Si", 0.1667, 1.0, 0.1091], ["Si", 0.3333, 0.3333, 0.1091], ["Si", 0.5, 0.6667, 0.1091], ["Si", 0.5, 0.1667, 0.1091], ["Si", 0.6667, 0.5, 0.1091], ["Si", 0.8333, 0.8333, 0.1091], ["Si", 0.6667, 1.0, 0.1091], ["Si", 0.8333, 0.3333, 0.1091], ["Si", 0.0, 0.6667, 0.1091], ["Si", 0.0, 0.1667, 0.1091], ["C", 0.1667, 0.6667, 0.1228], ["C", 0.3333, 0.0, 0.1228], ["C", 0.1667, 0.1667, 0.1228], ["C", 0.3333, 0.5, 0.1228], ["C", 0.5, 0.8333, 0.1228], ["C", 0.5, 0.3333, 0.1228], ["C", 0.6667, 0.6667, 0.1228], ["C", 0.8333, 0.0, 0.1228], ["C", 0.6667, 0.1667, 0.1228], ["C", 0.8333, 0.5, 0.1228], ["C", 0.0, 0.8333, 0.1228], ["C", 0.0, 0.3333, 0.1228], ["Si", 0.1667, 0.6667, 0.1637], ["Si", 0.3333, 0.0, 0.1637], ["Si", 0.1667, 0.1667, 0.1637], ["Si", 0.3333, 0.5, 0.1637], ["Si", 0.5, 0.8333, 0.1637], ["Si", 0.5, 0.3333, 0.1637], ["Si", 0.6667, 0.6667, 0.1637], ["Si", 0.8333, 0.0, 0.1637], ["Si", 0.6667, 0.1667, 0.1637], ["Si", 0.8333, 0.5, 0.1637], ["Si", 0.0, 0.8333, 0.1637], ["Si", 0.0, 0.3333, 0.1637], ["C", 1.0, 0.5, 0.1772], ["C", 0.1667, 0.8333, 0.1772], ["C", 0.0, 0.0, 0.1772], ["C", 0.1667, 0.3333, 0.1772], ["C", 0.3333, 0.6667, 0.1772], ["C", 0.3333, 0.1667, 0.1772], ["C", 0.5, 0.5, 0.1772], ["C", 0.6667, 0.8333, 0.1772], ["C", 0.5, 1.0, 0.1772], ["C", 0.6667, 0.3333, 0.1772], ["C", 0.8333, 0.6667, 0.1772], ["C", 0.8333, 0.1667, 0.1772], ["Si", 1.0, 0.5, 0.2182], ["Si", 0.1667, 0.8333, 0.2182], ["Si", 0.0, 0.0, 0.2182], ["Si", 0.1667, 0.3333, 0.2182], ["Si", 0.3333, 0.6667, 0.2182], ["Si", 0.3333, 0.1667, 0.2182], ["Si", 0.5, 0.5, 0.2182], ["Si", 0.6667, 0.8333, 0.2182], ["Si", 0.5, 1.0, 0.2182], ["Si", 0.6667, 0.3333, 0.2182], ["Si", 0.8333, 0.6667, 0.2182], ["Si", 0.8333, 0.1667, 0.2182], ["C", 0.1667, 0.6667, 0.2319], ["C", 0.3333, 0.0, 0.2319], ["C", 0.1667, 0.1667, 0.2319], ["C", 0.3333, 0.5, 0.2319], ["C", 0.5, 0.8333, 0.2319], ["C", 0.5, 0.3333, 0.2319], ["C", 0.6667, 0.6667, 0.2319], ["C", 0.8333, 0.0, 0.2319], ["C", 0.6667, 0.1667, 0.2319], ["C", 0.8333, 0.5, 0.2319], ["C", 0.0, 0.8333, 0.2319], ["C", 0.0, 0.3333, 0.2319], ["H", 0.1667, 0.6667, 0.2551], ["H", 0.3333, 0.0, 0.2551], ["H", 0.1667, 0.1667, 0.2551], ["H", 0.3333, 0.5, 0.2551], ["H", 0.5, 0.8333, 0.2551], ["H", 0.5, 0.3333, 0.2551], ["H", 0.6667, 0.6667, 0.2551], ["H", 0.8333, 0.0, 0.2551], ["H", 0.6667, 0.1667, 0.2551], ["H", 0.8333, 0.5, 0.2551], ["H", 0.0, 0.8333, 0.2551], ["H", 0.0, 0.3333, 0.2551], ["O", 0.6502, 0.6575, 0.6779], ["Zr", 0.7221, 0.4358, 0.8807], ["O", 0.3971, 0.5014, 0.8061], ["Zr", 0.884, 0.8389, 0.6637], ["O", 0.1472, 0.6171, 0.6879], ["Sn", 0.3513, 0.0134, 0.6488], ["O", 0.7989, 0.5945, 0.8465], ["O", 0.0627, 0.9021, 0.6911], ["O", 0.8369, 0.1818, 0.9628], ["O", 0.0256, 0.8211, 0.9108], ["O", 0.3049, 0.2716, 0.7157], ["O", 0.8015, 0.9424, 0.7505], ["Zr", 0.6184, 0.585, 0.8257], ["O", 0.6142, 0.1004, 0.9145], ["O", 0.336, 0.1684, 0.6293], ["O", 0.9775, 0.9808, 0.8737], ["Zr", 0.8963, 0.3304, 0.8202], ["Zr", 0.3426, 0.8978, 0.7611], ["O", 0.7924, 0.341, 0.8545], ["O", 0.8946, 0.6891, 0.7444], ["O", 0.3323, 0.6826, 0.9671], ["O", 0.6555, 0.3887, 0.7354], ["O", 0.528, 0.4141, 0.8547], ["O", 0.2, 0.833, 0.7309], ["O", 0.8723, 0.6333, 0.6788], ["O", 0.3415, 0.5226, 0.6816], ["O", 0.9915, 0.5122, 0.7351], ["O", 0.4211, 0.0966, 0.7433], ["Sn", 0.3621, 0.3131, 0.8831], ["O", 0.7023, 0.5531, 0.787], ["O", 0.5144, 0.5202, 0.6299], ["O", 0.2436, 0.1485, 0.9091], ["O", 0.7042, 0.1021, 0.7242], ["O", 0.65, 0.7415, 0.8549], ["Sn", 0.8183, 0.4811, 0.763], ["O", 0.6693, 0.3484, 0.6285], ["O", 0.7608, 0.6376, 0.8992], ["O", 0.1601, 0.3511, 0.9634], ["O", 0.6715, 0.846, 0.9652], ["O", 0.033, 0.3335, 0.6799], ["Sn", 0.5074, 0.6928, 0.6556], ["O", 0.8277, 0.6627, 0.9644], ["O", 0.8231, 0.6738, 0.6289], ["O", 0.9524, 0.5422, 0.7984], ["O", 0.4305, 0.4984, 0.9046], ["O", 0.0046, 0.5078, 0.6289], ["Zr", 0.8355, 0.1645, 0.6721], ["O", 0.106, 0.029, 0.7533], ["Sn", 0.113, 0.0029, 0.7949], ["Zr", 0.8701, 0.1563, 0.76], ["Zr", 0.0482, 0.0241, 0.9208], ["O", 0.5013, 0.0051, 0.9652], ["O", 0.1033, 0.7675, 0.8511], ["Zr", 0.939, 0.7767, 0.8683], ["O", 0.0135, 0.2564, 0.7323], ["O", 0.7477, 0.9177, 0.9067], ["O", 0.5332, 0.2994, 0.9034], ["Sn", 0.4407, 0.6509, 0.7726], ["O", 0.2012, 0.3071, 0.8613], ["O", 0.8829, 0.4723, 0.9136], ["O", 0.8173, 0.9656, 0.6864], ["O", 0.9948, 0.5024, 0.9658], ["Sn", 0.5845, 0.2102, 0.7116], ["O", 0.114, 0.4756, 0.829], ["O", 0.3057, 0.7137, 0.7897], ["O", 0.0079, 0.0079, 0.9628], ["O", 0.9731, 0.1825, 0.9104], ["O", 0.7896, 0.2787, 0.7796], ["Sn", 0.3343, 0.5425, 0.9394], ["O", 0.4763, 0.7463, 0.9179], ["Sn", 0.1559, 0.5007, 0.6526], ["O", 0.3502, 0.1641, 0.963], ["O", 0.0169, 0.2426, 0.7945], ["Sn", 0.6854, 0.4972, 0.6559], ["Sn", 0.0211, 0.69, 0.7091], ["O", 0.8379, 0.1292, 0.8382], ["Zr", 0.4645, 0.4729, 0.7098], ["O", 0.1737, 0.3534, 0.6288], ["Sn", 0.8528, 0.0724, 0.8763], ["Sn", 0.6442, 0.8813, 0.718], ["Zr", 0.2233, 0.0598, 0.719], ["Sn", 0.5171, 0.1852, 0.9394], ["O", 0.838, 0.1659, 0.6298], ["O", 0.5985, 0.6693, 0.7372], ["O", 0.4894, 0.8405, 0.7493], ["Zr", 0.1352, 0.4558, 0.7178], ["O", 0.1585, 0.5001, 0.917], ["O", 0.5067, 0.0012, 0.6289], ["O", 0.5142, 0.8366, 0.6844], ["O", 0.9858, 0.9786, 0.6312], ["O", 0.3135, 0.5118, 0.742], ["O", 0.143, 0.81, 0.9635], ["Sn", 0.7821, 0.7589, 0.7684], ["Sn", 0.6081, 0.6952, 0.8962], ["O", 0.1818, 0.8453, 0.6304], ["O", 0.6718, 0.8329, 0.6297], ["Sn", 0.9853, 0.3475, 0.9365], ["O", 0.624, 0.7473, 0.7954], ["O", 0.2149, 0.8876, 0.7957], ["Zr", 0.1373, 0.6763, 0.8168], ["O", 0.389, 0.0614, 0.6895], ["O", 0.5429, 0.3686, 0.6853], ["O", 0.2508, 0.1845, 0.8117], ["O", 0.6691, 0.3341, 0.9645], ["Sn", 0.2045, 0.3417, 0.8196], ["O", 0.3355, 0.6661, 0.6297], ["Sn", 0.6107, 0.9412, 0.937], ["O", 0.7183, 0.2536, 0.6786], ["O", 0.4755, 0.5077, 0.9635], ["O", 0.9159, 0.853, 0.8038], ["Sn", 0.9747, 0.6553, 0.9396]]}, "structure_after_r2scan": {"lattice_angstrom": [[9.228, 5.328, 0.0], [-9.228, 5.328, 0.0], [0.0, 0.0, 46.147]], "sites_fractional": [["Si", 0.0001, 0.4996, 0.5938], ["Si", 0.1692, 0.8343, 0.5946], ["Si", 0.9983, 0.997, 0.5958], ["Si", 0.1677, 0.3347, 0.5936], ["Si", 0.3342, 0.6665, 0.5927], ["Si", 0.3345, 0.1684, 0.594], ["Si", 0.5022, 0.5013, 0.5935], ["Si", 0.6693, 0.8334, 0.5936], ["Si", 0.5039, 0.0007, 0.5932], ["Si", 0.6681, 0.3344, 0.5938], ["Si", 0.8328, 0.6671, 0.5929], ["Si", 0.8358, 0.1673, 0.5931], ["C", 0.168, 0.6676, 0.5806], ["C", 0.3353, 0.0009, 0.5804], ["C", 0.1654, 0.1651, 0.5815], ["C", 0.3355, 0.501, 0.5799], ["C", 0.5017, 0.833, 0.5804], ["C", 0.5006, 0.3342, 0.5804], ["C", 0.6675, 0.6673, 0.5794], ["C", 0.835, 0.9996, 0.5805], ["C", 0.6687, 0.1679, 0.5803], ["C", 0.8345, 0.501, 0.5803], ["C", 0.0019, 0.8334, 0.581], ["C", 0.001, 0.3341, 0.5798], ["Si", 0.1668, 0.6669, 0.5394], ["Si", 0.3335, 0.0001, 0.5395], ["Si", 0.1658, 0.1659, 0.5399], ["Si", 0.3339, 0.5001, 0.5392], ["Si", 0.5003, 0.833, 0.5392], ["Si", 0.5, 0.3335, 0.5394], ["Si", 0.6666, 0.6667, 0.539], ["Si", 0.8339, 0.9997, 0.5395], ["Si", 0.667, 0.1671, 0.5393], ["Si", 0.8335, 0.5, 0.5394], ["Si", 0.0005, 0.8336, 0.5397], ["Si", 1.0, 0.3334, 0.5393], ["C", 0.1667, 0.5, 0.5258], ["C", 0.3333, 0.8333, 0.5258], ["C", 0.1667, 1.0, 0.5258], ["C", 0.3333, 0.3333, 0.5258], ["C", 0.5, 0.6667, 0.5258], ["C", 0.5, 0.1667, 0.5258], ["C", 0.6667, 0.5, 0.5258], ["C", 0.8333, 0.8333, 0.5258], ["C", 0.6667, 1.0, 0.5258], ["C", 0.8333, 0.3333, 0.5258], ["C", 0.0, 0.6667, 0.5258], ["C", 0.0, 0.1667, 0.5258], ["Si", 0.1667, 0.5, 0.4847], ["Si", 0.3333, 0.8333, 0.4847], ["Si", 0.1667, 1.0, 0.4847], ["Si", 0.3333, 0.3333, 0.4847], ["Si", 0.5, 0.6667, 0.4847], ["Si", 0.5, 0.1667, 0.4847], ["Si", 0.6667, 0.5, 0.4847], ["Si", 0.8333, 0.8333, 0.4847], ["Si", 0.6667, 1.0, 0.4847], ["Si", 0.8333, 0.3333, 0.4847], ["Si", 0.0, 0.6667, 0.4847], ["Si", 0.0, 0.1667, 0.4847], ["C", 0.1667, 0.6667, 0.4711], ["C", 0.3333, 0.0, 0.4711], ["C", 0.1667, 0.1667, 0.4711], ["C", 0.3333, 0.5, 0.4711], ["C", 0.5, 0.8333, 0.4711], ["C", 0.5, 0.3333, 0.4711], ["C", 0.6667, 0.6667, 0.4711], ["C", 0.8333, 0.0, 0.4711], ["C", 0.6667, 0.1667, 0.4711], ["C", 0.8333, 0.5, 0.4711], ["C", 0.0, 0.8333, 0.4711], ["C", 0.0, 0.3333, 0.4711], ["Si", 0.1667, 0.6667, 0.4302], ["Si", 0.3333, 0.0, 0.4302], ["Si", 0.1667, 0.1667, 0.4302], ["Si", 0.3333, 0.5, 0.4302], ["Si", 0.5, 0.8333, 0.4302], ["Si", 0.5, 0.3333, 0.4302], ["Si", 0.6667, 0.6667, 0.4302], ["Si", 0.8333, 0.0, 0.4302], ["Si", 0.6667, 0.1667, 0.4302], ["Si", 0.8333, 0.5, 0.4302], ["Si", 0.0, 0.8333, 0.4302], ["Si", 0.0, 0.3333, 0.4302], ["C", 1.0, 0.5, 0.4166], ["C", 0.1667, 0.8333, 0.4166], ["C", 0.0, 0.0, 0.4166], ["C", 0.1667, 0.3333, 0.4166], ["C", 0.3333, 0.6667, 0.4166], ["C", 0.3333, 0.1667, 0.4166], ["C", 0.5, 0.5, 0.4166], ["C", 0.6667, 0.8333, 0.4166], ["C", 0.5, 1.0, 0.4166], ["C", 0.6667, 0.3333, 0.4166], ["C", 0.8333, 0.6667, 0.4166], ["C", 0.8333, 0.1667, 0.4166], ["Si", 1.0, 0.5, 0.3756], ["Si", 0.1667, 0.8333, 0.3756], ["Si", 0.0, 0.0, 0.3756], ["Si", 0.1667, 0.3333, 0.3756], ["Si", 0.3333, 0.6667, 0.3756], ["Si", 0.3333, 0.1667, 0.3756], ["Si", 0.5, 0.5, 0.3756], ["Si", 0.6667, 0.8333, 0.3756], ["Si", 0.5, 1.0, 0.3756], ["Si", 0.6667, 0.3333, 0.3756], ["Si", 0.8333, 0.6667, 0.3756], ["Si", 0.8333, 0.1667, 0.3756], ["C", 0.1667, 0.6667, 0.3619], ["C", 0.3333, 0.0, 0.3619], ["C", 0.1667, 0.1667, 0.3619], ["C", 0.3333, 0.5, 0.3619], ["C", 0.5, 0.8333, 0.3619], ["C", 0.5, 0.3333, 0.3619], ["C", 0.6667, 0.6667, 0.3619], ["C", 0.8333, 0.0, 0.3619], ["C", 0.6667, 0.1667, 0.3619], ["C", 0.8333, 0.5, 0.3619], ["C", 0.0, 0.8333, 0.3619], ["C", 0.0, 0.3333, 0.3619], ["H", 0.1667, 0.6667, 0.3387], ["H", 0.3333, 0.0, 0.3387], ["H", 0.1667, 0.1667, 0.3387], ["H", 0.3333, 0.5, 0.3387], ["H", 0.5, 0.8333, 0.3387], ["H", 0.5, 0.3333, 0.3387], ["H", 0.6667, 0.6667, 0.3387], ["H", 0.8333, 0.0, 0.3387], ["H", 0.6667, 0.1667, 0.3387], ["H", 0.8333, 0.5, 0.3387], ["H", 0.0, 0.8333, 0.3387], ["H", 0.0, 0.3333, 0.3387], ["Si", 0.9957, 0.4966, 0.0015], ["Si", 0.1603, 0.8274, 0.0002], ["Si", 0.9975, 0.9971, 0.0006], ["Si", 0.1688, 0.3335, 0.0019], ["Si", 0.3286, 0.6659, 0.0015], ["Si", 0.3281, 0.1616, 0.9992], ["Si", 0.4943, 0.5011, 0.9982], ["Si", 0.6646, 0.8351, 0.9993], ["Si", 0.4956, 0.9972, 0.0005], ["Si", 0.6611, 0.3302, 0.9991], ["Si", 0.8297, 0.6643, 0.9995], ["Si", 0.8304, 0.1646, 0.9998], ["C", 0.1612, 0.6633, 0.0145], ["C", 0.3289, 0.9967, 0.0132], ["C", 0.1651, 0.1646, 0.0137], ["C", 0.3317, 0.5003, 0.0146], ["C", 0.4977, 0.8328, 0.0138], ["C", 0.4948, 0.3319, 0.0121], ["C", 0.6636, 0.6662, 0.0122], ["C", 0.8319, 0.9999, 0.0134], ["C", 0.6642, 0.1648, 0.0132], ["C", 0.8287, 0.4965, 0.0134], ["C", 0.9959, 0.8306, 0.014], ["C", 0.9978, 0.3305, 0.0134], ["Si", 0.1654, 0.6661, 0.055], ["Si", 0.3324, 0.9994, 0.0544], ["Si", 0.167, 0.1662, 0.0546], ["Si", 0.3336, 0.5002, 0.0549], ["Si", 0.4999, 0.8334, 0.0546], ["Si", 0.4988, 0.3332, 0.0537], ["Si", 0.666, 0.6666, 0.0538], ["Si", 0.8329, 0.9999, 0.0544], ["Si", 0.6664, 0.1662, 0.0543], ["Si", 0.8322, 0.4993, 0.0544], ["Si", 0.9991, 0.8327, 0.0545], ["Si", 0.9993, 0.3327, 0.0547], ["C", 0.1667, 0.5, 0.0681], ["C", 0.3333, 0.8333, 0.0681], ["C", 0.1667, 1.0, 0.0681], ["C", 0.3333, 0.3333, 0.0681], ["C", 0.5, 0.6667, 0.0681], ["C", 0.5, 0.1667, 0.0681], ["C", 0.6667, 0.5, 0.0681], ["C", 0.8333, 0.8333, 0.0681], ["C", 0.6667, 1.0, 0.0681], ["C", 0.8333, 0.3333, 0.0681], ["C", 0.0, 0.6667, 0.0681], ["C", 0.0, 0.1667, 0.0681], ["Si", 0.1667, 0.5, 0.1091], ["Si", 0.3333, 0.8333, 0.1091], ["Si", 0.1667, 1.0, 0.1091], ["Si", 0.3333, 0.3333, 0.1091], ["Si", 0.5, 0.6667, 0.1091], ["Si", 0.5, 0.1667, 0.1091], ["Si", 0.6667, 0.5, 0.1091], ["Si", 0.8333, 0.8333, 0.1091], ["Si", 0.6667, 1.0, 0.1091], ["Si", 0.8333, 0.3333, 0.1091], ["Si", 0.0, 0.6667, 0.1091], ["Si", 0.0, 0.1667, 0.1091], ["C", 0.1667, 0.6667, 0.1228], ["C", 0.3333, 0.0, 0.1228], ["C", 0.1667, 0.1667, 0.1228], ["C", 0.3333, 0.5, 0.1228], ["C", 0.5, 0.8333, 0.1228], ["C", 0.5, 0.3333, 0.1228], ["C", 0.6667, 0.6667, 0.1228], ["C", 0.8333, 0.0, 0.1228], ["C", 0.6667, 0.1667, 0.1228], ["C", 0.8333, 0.5, 0.1228], ["C", 0.0, 0.8333, 0.1228], ["C", 0.0, 0.3333, 0.1228], ["Si", 0.1667, 0.6667, 0.1637], ["Si", 0.3333, 0.0, 0.1637], ["Si", 0.1667, 0.1667, 0.1637], ["Si", 0.3333, 0.5, 0.1637], ["Si", 0.5, 0.8333, 0.1637], ["Si", 0.5, 0.3333, 0.1637], ["Si", 0.6667, 0.6667, 0.1637], ["Si", 0.8333, 0.0, 0.1637], ["Si", 0.6667, 0.1667, 0.1637], ["Si", 0.8333, 0.5, 0.1637], ["Si", 0.0, 0.8333, 0.1637], ["Si", 0.0, 0.3333, 0.1637], ["C", 1.0, 0.5, 0.1772], ["C", 0.1667, 0.8333, 0.1772], ["C", 0.0, 0.0, 0.1772], ["C", 0.1667, 0.3333, 0.1772], ["C", 0.3333, 0.6667, 0.1772], ["C", 0.3333, 0.1667, 0.1772], ["C", 0.5, 0.5, 0.1772], ["C", 0.6667, 0.8333, 0.1772], ["C", 0.5, 1.0, 0.1772], ["C", 0.6667, 0.3333, 0.1772], ["C", 0.8333, 0.6667, 0.1772], ["C", 0.8333, 0.1667, 0.1772], ["Si", 1.0, 0.5, 0.2182], ["Si", 0.1667, 0.8333, 0.2182], ["Si", 0.0, 0.0, 0.2182], ["Si", 0.1667, 0.3333, 0.2182], ["Si", 0.3333, 0.6667, 0.2182], ["Si", 0.3333, 0.1667, 0.2182], ["Si", 0.5, 0.5, 0.2182], ["Si", 0.6667, 0.8333, 0.2182], ["Si", 0.5, 1.0, 0.2182], ["Si", 0.6667, 0.3333, 0.2182], ["Si", 0.8333, 0.6667, 0.2182], ["Si", 0.8333, 0.1667, 0.2182], ["C", 0.1667, 0.6667, 0.2319], ["C", 0.3333, 0.0, 0.2319], ["C", 0.1667, 0.1667, 0.2319], ["C", 0.3333, 0.5, 0.2319], ["C", 0.5, 0.8333, 0.2319], ["C", 0.5, 0.3333, 0.2319], ["C", 0.6667, 0.6667, 0.2319], ["C", 0.8333, 0.0, 0.2319], ["C", 0.6667, 0.1667, 0.2319], ["C", 0.8333, 0.5, 0.2319], ["C", 0.0, 0.8333, 0.2319], ["C", 0.0, 0.3333, 0.2319], ["H", 0.1667, 0.6667, 0.2551], ["H", 0.3333, 0.0, 0.2551], ["H", 0.1667, 0.1667, 0.2551], ["H", 0.3333, 0.5, 0.2551], ["H", 0.5, 0.8333, 0.2551], ["H", 0.5, 0.3333, 0.2551], ["H", 0.6667, 0.6667, 0.2551], ["H", 0.8333, 0.0, 0.2551], ["H", 0.6667, 0.1667, 0.2551], ["H", 0.8333, 0.5, 0.2551], ["H", 0.0, 0.8333, 0.2551], ["H", 0.0, 0.3333, 0.2551], ["O", 0.6497, 0.65, 0.6766], ["Zr", 0.7263, 0.4406, 0.8787], ["O", 0.3784, 0.4623, 0.8049], ["Zr", 0.8808, 0.8261, 0.6628], ["O", 0.1365, 0.5938, 0.6886], ["Sn", 0.3511, 0.0095, 0.6483], ["O", 0.7993, 0.6035, 0.8476], ["O", 0.0529, 0.8818, 0.6912], ["O", 0.8353, 0.1696, 0.9628], ["O", 0.0612, 0.8238, 0.9153], ["O", 0.2854, 0.2479, 0.7119], ["O", 0.7834, 0.911, 0.7485], ["Zr", 0.6112, 0.5708, 0.8251], ["O", 0.6004, 0.1061, 0.9138], ["O", 0.3376, 0.1662, 0.6296], ["O", 0.0096, 0.9637, 0.8783], ["Zr", 0.8911, 0.3133, 0.8209], ["Zr", 0.3341, 0.8729, 0.76], ["O", 0.7766, 0.3261, 0.8526], ["O", 0.8827, 0.6612, 0.7436], ["O", 0.3202, 0.6701, 0.9668], ["O", 0.6485, 0.3547, 0.737], ["O", 0.5249, 0.3959, 0.8529], ["O", 0.1865, 0.8115, 0.731], ["O", 0.8656, 0.6144, 0.6784], ["O", 0.3401, 0.5115, 0.6797], ["O", 0.983, 0.4906, 0.7358], ["O", 0.4006, 0.0731, 0.7438], ["Sn", 0.3744, 0.3166, 0.8839], ["O", 0.6958, 0.5284, 0.7869], ["O", 0.5133, 0.5123, 0.6295], ["O", 0.3029, 0.1352, 0.9077], ["O", 0.6633, 0.0616, 0.7323], ["O", 0.5892, 0.7077, 0.8509], ["Sn", 0.8117, 0.4558, 0.7638], ["O", 0.6697, 0.3388, 0.629], ["O", 0.7599, 0.6658, 0.8988], ["O", 0.1767, 0.3404, 0.966], ["O", 0.6699, 0.8519, 0.9642], ["O", 0.0346, 0.3177, 0.6783], ["Sn", 0.5063, 0.6842, 0.6542], ["O", 0.8323, 0.6574, 0.9643], ["O", 0.8213, 0.6669, 0.6287], ["O", 0.9479, 0.5208, 0.7993], ["O", 0.4282, 0.5074, 0.9019], ["O", 0.0051, 0.5028, 0.629], ["Zr", 0.84, 0.1443, 0.6695], ["O", 0.0988, 0.0206, 0.753], ["Sn", 0.0955, 0.9711, 0.7936], ["Zr", 0.8535, 0.1252, 0.7607], ["Zr", 0.1135, 0.0232, 0.9296], ["O", 0.4948, 0.0031, 0.9645], ["O", 0.1133, 0.7457, 0.8521], ["Zr", 0.9628, 0.7578, 0.875], ["O", 0.974, 0.2235, 0.7293], ["O", 0.7416, 0.9439, 0.9007], ["O", 0.5586, 0.3407, 0.9066], ["Sn", 0.4176, 0.6109, 0.7715], ["O", 0.1929, 0.2785, 0.8641], ["O", 0.9115, 0.5419, 0.9036], ["O", 0.8094, 0.9495, 0.6863], ["O", 0.9892, 0.4857, 0.9646], ["Sn", 0.5743, 0.1798, 0.7133], ["O", 0.1109, 0.4528, 0.8297], ["O", 0.3019, 0.6929, 0.79], ["O", 0.0059, 0.9986, 0.9653], ["O", 0.0254, 0.1648, 0.9174], ["O", 0.781, 0.2534, 0.7814], ["Sn", 0.3506, 0.5526, 0.9383], ["O", 0.4821, 0.7568, 0.918], ["Sn", 0.1549, 0.4911, 0.6521], ["O", 0.3162, 0.1432, 0.9623], ["O", 0.0094, 0.2208, 0.7928], ["Sn", 0.6791, 0.4882, 0.655], ["Sn", 0.0114, 0.6679, 0.7088], ["O", 0.896, 0.149, 0.8433], ["Zr", 0.4481, 0.4486, 0.7073], ["O", 0.1739, 0.3463, 0.6284], ["Sn", 0.925, 0.0882, 0.8798], ["Sn", 0.6273, 0.859, 0.7175], ["Zr", 0.2127, 0.04, 0.7185], ["Sn", 0.4977, 0.1849, 0.9373], ["O", 0.8389, 0.1639, 0.6283], ["O", 0.58, 0.6326, 0.7359], ["O", 0.4566, 0.7895, 0.746], ["Zr", 0.1145, 0.4246, 0.7175], ["O", 0.1559, 0.479, 0.9185], ["O", 0.5055, 0.9963, 0.6288], ["O", 0.508, 0.824, 0.6831], ["O", 0.9816, 0.9743, 0.6315], ["O", 0.2904, 0.471, 0.7415], ["O", 0.1474, 0.813, 0.9649], ["Sn", 0.7618, 0.7253, 0.7657], ["Sn", 0.6103, 0.7163, 0.8926], ["O", 0.1792, 0.8425, 0.6306], ["O", 0.6702, 0.8289, 0.6293], ["Sn", 0.0133, 0.3212, 0.9424], ["O", 0.6038, 0.7136, 0.7928], ["O", 0.1978, 0.8566, 0.794], ["Zr", 0.1369, 0.6543, 0.8172], ["O", 0.3826, 0.0452, 0.6896], ["O", 0.5465, 0.3573, 0.6858], ["O", 0.2177, 0.1397, 0.8161], ["O", 0.6526, 0.322, 0.9639], ["Sn", 0.1867, 0.3078, 0.8208], ["O", 0.3335, 0.6607, 0.6297], ["Sn", 0.6191, 0.9577, 0.9358], ["O", 0.7091, 0.2077, 0.6816], ["O", 0.4779, 0.5055, 0.9631], ["O", 0.8935, 0.8326, 0.8001], ["Sn", 0.9839, 0.6501, 0.9417]]}, "definitions": "The barrier for holes is the channel's valence edge less the insulator's, and that for electrons is the insulator's conduction edge less the channel's. By our own rule, the glass's valence edge passes over one filled level for every 20 anions, which in oxides usually puts it 0.2 to 0.7 eV under the highest, and with nitrogen can put it further. Its conduction edge passes over up to as many empty levels that are spread over fewer than ten atoms.", "run_times": ["r²SCAN and HSE06 on the channel's crystal (8 atoms): 8 s on 16 vCPUs (Intel Xeon).", "melt, quench and vibrations of the glass with PET-MAD, 6 runs (105 atoms): 2,007 to 2,516 s each on 4 vCPUs (AMD EPYC).", "r²SCAN relaxation of the glass in the DFT code, 6 runs (105 atoms): 172 to 466 s each on 16 vCPUs (AMD EPYC, Intel Xeon).", "levels of the glass in the DFT code, once with HSE06 and twice with dielectric-dependent PBE0, 6 runs (105 atoms): 337 to 797 s each on 16 vCPUs (AMD EPYC, Intel Xeon).", "melt and quench of the insulator on the channel with PET-MAD, 10 runs (279 atoms): 1,041 to 1,678 s each on 16 vCPUs (AMD EPYC).", "r²SCAN relaxation of the stack in the DFT code, 10 runs (375 atoms): 223 to 740 s each on 16 vCPUs (Intel Xeon)."]}